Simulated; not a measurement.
{"material": "amorphous Fe₇₅P₂₅", "nominal_atomic_percent": {"Fe": 75.0, "P": 25.0}, "how_its_cells_were_made": "The learned potential PET-OMat-S 1.0 cooled 4 melts of about 100 atoms (starting temperature 1500 to 1700 K) at 17 to 18 K/ps, with its pressure corrected to DFT's, to 45% of their starting temperature, and then to 300 K in a few ps. VASP, in r²SCAN at one k-point, with collinear spin from a ferromagnetic start, then relaxed each glass's atoms and volume at 0 K. So fast a quench leaves more disorder than a real glass has, and the composition may really crystallise or unmix.", "cell": "Number 2 of 4. One cell's values scatter about the glass's.", "atoms_in_the_cell": {"Fe": 77, "P": 26}, "structure": {"method": "A learned potential's quench, relaxed in r²SCAN by VASP.", "cubic_cell_side_angstrom": 10.648, "positions_angstrom": {"Fe": [[7.82, 4.59, 8.38], [2.75, 3.19, 9.1], [5.63, 3.52, 9.51], [9.66, 4.37, 0.26], [2.99, 9.49, 9.6], [10.15, 4.92, 7.17], [3.72, 10.6, 4.89], [4.14, 1.23, 9.03], [2.36, 8.65, 1.49], [1.8, 4.44, 3.93], [1.98, 0.24, 3.02], [4.49, 4.58, 3.56], [0.14, 9.84, 1.46], [6.74, 8.65, 0.41], [7.26, 7.72, 5.94], [8.7, 8.18, 2.11], [7.49, 2.37, 0.6], [0.71, 2.66, 2.3], [1.2, 2.1, 4.78], [8.37, 6.72, 10.29], [10.11, 0.72, 3.2], [4.41, 8.93, 2.97], [8.41, 10.58, 1.36], [7.16, 3.77, 4.27], [0.94, 9.98, 7.77], [6.11, 4.57, 1.62], [8.95, 3.0, 6.63], [3.21, 6.63, 3.61], [4.39, 7.86, 5.29], [10.58, 6.34, 9.27], [1.99, 5.71, 8.02], [4.61, 2.3, 0.83], [1.36, 10.46, 5.39], [8.71, 3.29, 2.46], [7.5, 9.96, 7.08], [2.82, 6.85, 10.1], [9.93, 4.56, 4.62], [0.02, 9.01, 3.8], [0.67, 6.71, 3.52], [8.35, 9.62, 4.32], [0.77, 8.72, 10.08], [3.21, 2.42, 3.08], [4.57, 6.9, 1.56], [3.63, 5.54, 5.98], [4.47, 3.22, 7.28], [3.3, 9.75, 7.21], [4.11, 7.47, 7.95], [4.61, 10.1, 0.77], [0.09, 6.96, 1.04], [3.92, 4.75, 0.45], [1.39, 4.84, 0.18], [1.9, 7.9, 5.99], [6.81, 7.87, 8.54], [7.8, 10.45, 9.55], [6.51, 7.69, 3.47], [8.61, 5.73, 2.41], [6.9, 1.87, 8.22], [9.75, 0.52, 5.73], [0.77, 2.34, 10.34], [4.83, 0.73, 2.81], [2.71, 1.48, 6.82], [9.36, 8.68, 8.27], [7.86, 5.33, 5.91], [7.44, 1.31, 5.69], [10.23, 0.26, 9.77], [2.46, 0.66, 0.7], [9.08, 2.66, 9.28], [5.23, 0.73, 6.84], [5.47, 9.91, 8.9], [6.04, 10.01, 4.8], [7.44, 1.15, 3.33], [9.9, 7.0, 5.9], [0.35, 1.95, 7.64], [5.74, 6.11, 9.94], [5.81, 5.59, 7.32], [1.61, 3.79, 6.58], [5.23, 2.08, 4.88]], "P": [[2.5, 3.0, 0.97], [7.49, 4.52, 10.55], [4.72, 8.14, 10.15], [8.79, 7.14, 4.13], [0.53, 4.04, 8.88], [1.88, 0.84, 9.05], [9.7, 1.73, 0.95], [0.02, 4.83, 2.3], [6.59, 3.43, 6.56], [6.01, 1.07, 10.23], [4.04, 5.15, 8.65], [3.33, 3.23, 5.24], [5.89, 2.7, 2.68], [6.56, 9.83, 2.49], [9.21, 8.84, 10.58], [6.85, 6.65, 1.44], [2.37, 8.79, 3.97], [8.61, 6.6, 7.73], [1.13, 5.82, 5.71], [1.81, 7.97, 8.27], [5.5, 8.99, 6.85], [8.96, 0.86, 7.83], [5.77, 5.92, 4.95], [2.36, 6.25, 1.61], [10.32, 9.06, 6.19], [9.24, 2.37, 4.47]]}}, "density": {"method": "The volume that VASP's r²SCAN gave after the learned potential's quench.", "known_error": "Against 31 measured amorphous metals it was 3% high on average, and its root-mean-square error in a change was 9%.", "g_per_cm3": 7.02}}